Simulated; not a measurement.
{"formula": "BaNiGa", "space_group": "C2/m", "property": "electric field gradients and quadrupole couplings", "method": {"name": "r²SCAN+rVV10", "program": "our DFT code", "known_error": "In our tests on 74 crystals, 83 quadrupole couplings of various elements lay typically 10% from the measured ones, and within 25% four times in five, though small ones can be far off."}, "notes": ["The gradients are for atoms at rest. Vzz is the tensor's principal value of largest size. A coupling is the size of eQVzz/h, for the isotope's tabulated quadrupole moment Q (Stone, IAEA, INDC(NDS)-0833, 2021).", "The gradient at Ni is less sure than the known error says. In our repeats of gradients over 0.3 × 10²¹ V/m² that passed our other checks, our DFT code's and VASP's sizes differed by over a quarter at 17 of 48 sites of Ni and 12 of 44 of Ir, against 4% of all others."], "caution": "Some of these results are doubtful; see the notes after them.", "structure": {"cell": {"a": 5.921, "b": 6.52, "c": 8.267, "beta": 95.08}, "sites": [["Ba", "4i", 0.2362, 0, 0.2956], ["Ni", "4g", 0, 0.1991, 0], ["Ga", "4i", 0.2939, 0, 0.8938]], "relaxed_in": "r²SCAN+rVV10", "starting_structure": "a calculated one from the Alexandria database"}, "values": {"sites": {"Ba": {"Vzz_1e21_V_per_m2": -3.35, "asymmetry": 0.39, "isotope": "137Ba", "quadrupole_coupling_size_MHz": 19.1, "highest_NQR_line_MHz": 9.8}, "Ni": {"Vzz_1e21_V_per_m2": 4.71, "asymmetry": 0.79, "isotope": "61Ni", "quadrupole_coupling_size_MHz": 18.5, "highest_NQR_line_MHz": 10.1}, "Ga": {"Vzz_1e21_V_per_m2": 5.63, "asymmetry": 0.29, "Vzz_axis": "at 84° to its shortest bond (to Ni)", "isotope": "69Ga", "quadrupole_coupling_size_MHz": 23.3, "highest_NQR_line_MHz": 11.8}}}, "ground_state": {"method": "r²SCAN+rVV10", "program": "our DFT code", "energy_above_hull_meV_per_atom": 28, "magnetic_order": "none"}, "notes_on_the_results": {"notes": ["By Löwdin's projections, Ga's p orbital along the axis of Vzz holds 0.80 electrons, and the two across it 0.81 each on average. These counts move charge from anions to cations, so they compare only between sites with like neighbours, and to about 0.03 electron. In our tests an imbalance of under 0.2 electron followed the gradient poorly.", "At Ba and Ni, a coarser mesh of k-points may change the gradient by up to a quarter, or by 0.04 × 10²¹ V/m² where it is small.", "The remaining notes are on the crystal's structure and ground state.", "Another structure of this formula, one built by analogy with a form of LaNiGa, in space group P2_1/c, lies 22 meV per atom below the crystal."]}, "run_times": {"this_property": ["Our DFT code, r²SCAN+rVV10 single point with electric field gradients, 2 runs (6 atoms): 24 s (1,350 k-points) and 39 s (2,700 k-points) on 16 vCPUs (Intel Xeon).", "Our DFT code, r²SCAN+rVV10 single point (6 atoms, 605 k-points): 22 s on 16 vCPUs (Intel Xeon).", "Together these used 23 vCPU-minutes."]}}